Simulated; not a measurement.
{"film": "amorphous In–Ga–Zn oxide (In:Ga:Zn = 5:1:3)", "defect": "one N in place of an O", "series": "N atoms in place of O in amorphous In–Ga–Zn oxide (In:Ga:Zn = 5:1:3), from site to site", "method": "Plane-wave PAW DFT in our DFT code, at the one k-point (¼, ¼, ¼) and at the film's own fixed lattice. r²SCAN found the structures, with the middle of a smooth cutoff at 330 eV in the searches and then at 540 eV. HSE06, DD-PBE0 and HISS are single points at those structures, at 510 eV. DD-PBE0 has 1/ε∞ = 0.255 of exact exchange, by the film's calculated ε∞, and HISS is a double range-separated hybrid. An even number of electrons was relaxed without spin, and then tested for a lower magnetic state in r²SCAN, but not in the hybrids. \"HSE06, relaxed\" is no single point, but has each structure converged again in HSE06. At each charge DFT relaxed starting structures about the site. Where a first round of those gave a form of the wanted sort, with an even number of electrons, a learned potential proposed more. The lowest form of that sort was taken, which needn't be the lowest in the cell. Where hops were searched, it then settled, step by step, into any lower minimum that it reaches with its charge kept, either over less than 0.2 eV or, if that minimum is no hop away, by a way no higher than its lowest hop. The film wasn't annealed about it. At −1 it's the ion N³⁻ at the chosen O's site, or within 2.5 Å of it. At 0 that N has one hole, and at +1 it's bonded to a neighbouring O, wherever the two then lie. A lone N with two holes, or one that is bonded to several O, wasn't searched. A single hole counts as trapped if two atoms have at least 0.45 of its spin in r²SCAN, by Hirshfeld's moments. r²SCAN tends to spread a hole, and to distort the film too little about it. It may find none where a hybrid would, and the hybrids' single points may bind one too weakly. That, or a missed form, would make the correlation energy U too low. A formation energy has the Fermi level at the same method's conduction edge, counts N from ½N₂ and O from ½O₂ at rest, and has Kumagai and Oba's correction for a charge's images. A level (q/q′) is the Fermi level at which those charges' lowest forms tie. Unless they say otherwise, levels are counted from the same method's conduction edge in the perfect cell, with its atoms at rest, so a positive one is in the band. The valence edge is that cell's highest filled level, and a level under it means that the holes would rather be in the band. Two charges' forms may lie at different places, and what is calculated from both then includes the energy of that move. The edges are from a 2×2×2 mesh through Γ. Electrons that spread over more than a quarter of the atoms are the band's, and give no value. Atoms' charges and spins, lengths and harmonic wavenumbers are r²SCAN's, the last with all but the defect's own atoms held. A free energy adds the ideal gases, those atoms' modes and an O₂'s spin states, less the chosen O's three modes for each O of the film that those atoms include or replace, and no other change in the film's vibrations or edges. To see whether the glass itself had relaxed, each of r²SCAN's forms was undone and relaxed, which can miss a gain. A form one hop away wasn't, and may include one. It's the end of a hop that was recorded, and others may end lower. In, Ga and Zn count as bonded to O, F or N within 2.65, 2.35 and 2.5 Å, and to Cl within 0.35 more. Two anions are bonded within 2.1 Å, or 2.3 with Cl. A metal's count of O leaves out an added O₂. Its bond to O is broken or made if it passes that length by 0.15 Å on both sides. Coordinates are in Å from the middle of the defect's anions, or from the O that has most of a lone hole, as are a form's distances to the chosen site and to other forms. The film's change leaves out any atom that is added or taken out, with its bonds.", "film's_making": "The film is modelled by 6 cubic, periodic and stoichiometric cells of 168 atoms, with no surface and no hydrogen of their own. A learned potential cooled each from a melt, at 10 K/ps from 1,900 to 700 K, at no pressure. 2 more of this film's cells were dropped for beginning to crystallise. r²SCAN relaxed the cells to zero pressure, though a cube keeps a shear stress of about 1 GPa, and aged them: it put a vacancy (neutral, and +2) or a proton at each O, or a hydride beside each metal atom, relaxed, undid that and relaxed again, and kept any form that was over 0.04 eV lower with no O–O or metal–metal bond. A wider search can still find lower ones. A sputtered or ALD film isn't made so, and its structure may differ.", "known_errors": "At 30 sites of ten such defects in three compositions, r²SCAN's search was repeated with up to twice the starts and other random shakes. Of their 55 forms, 51 kept their energy within 0.05 eV. The other four differed by 0.3 to 0.5 eV (20 to 35% of r²SCAN's mean gap), two each way, so a search can miss a lower form. In cells four times as large, relaxed again in r²SCAN at the lower cutoff and with no new search, 55 formation energies moved by 0.13 eV, and 39 levels by 0.12 (root mean squares; both about 9% of that gap). Those of charged added O, of two holes and of two trapped electrons moved by up to 0.5. At the same structures, 16 r²SCAN levels differed in VASP by 0.04 eV, and 47 formation energies by 0.08 (root mean squares; 3 and 6% of that gap). From each method's conduction edge, 27 two-electron levels of added O, and of N, F or Cl in an O's place, lay on average 0.60 eV higher in r²SCAN than in the RPA with G₀W₀'s edge, and 0.42 higher in HSE06 (20 and 14% of G₀W₀'s gap). DD-PBE0's and HISS's differed from the RPA's by 2 and 4% of it (root mean squares).", "lab_check": "No energy or level of this defect in an amorphous film was compared with a measurement, so those and their trends with composition are unchecked. In crystals, the enthalpies of making Zn₃N₂, GaN and InN from their metals' oxides and N₂, with O₂ given off, were compared with measured ones, at 298 K and with r²SCAN's harmonic modes. HSE06's were 8% too low (0.39 eV for each N; a root mean square), which misses our bar of 0.2 eV, DD-PBE0's 8%, r²SCAN's 6% and HISS's 3%. HSE06's changes between metals were off by 22% of the measured changes, within our bar of 50%. In crystalline ZnO, the (0/−1) level's depth under the conduction edge was compared with a measured optical threshold. HSE06's was 45% too shallow (0.95 eV), which misses our bar of 0.3 eV, r²SCAN's 72%, DD-PBE0's 30% and HISS's 27%, though a threshold can overstate a level's depth. There HSE06 puts most of the neutral form's hole on N, as is observed. The level's change between oxides is unchecked. HSE06's gap of amorphous InGaZnO₄ is 21% under measured ones, and DD-PBE0's and HISS's are 8 to 9% over.", "cell": {"atoms": "In40 Ga8 Zn24 O96", "side_Å": 12.89, "film's_density_g/cm³": 6.31}, "site": "cell 6, site 122 (In2Zn2), an O that was chosen at random, apart from its cell's others", "that_O_in_the_perfect_film": {"its_metals_(and_how_many_O_each_has)": "Zn at 1.90 Å (4 O), Zn at 2.10 Å (4 O), In at 2.11 Å (6 O), In at 2.15 Å (6 O)", "Bader_charge_e": -1.28, "electron's_potential_energy_over_the_mean_at_O_eV": -0.27, "atoms_within_3.5_Å_of_it_xyz": "O 0.00 0.00 0.00; Zn 1.34 -0.65 1.19; Zn -1.48 0.87 1.20; In 0.67 1.09 -1.67; In -1.27 -1.44 -0.96; O -1.09 2.32 -1.05; O -2.82 -0.10 -0.03; O -1.45 0.08 -2.56; O -0.90 -2.79 0.67; O 1.74 0.95 2.33; O 3.00 -0.70 0.13; O 0.49 -2.55 -1.78; O -1.51 -0.20 2.84; O 2.34 2.13 -0.78; O 1.23 -1.85 2.65; Zn 3.12 1.26 0.88"}, "cell's_gap_eV": {"r²SCAN": 1.07, "HSE06": 2.14, "DD-PBE0": 2.88, "HISS": 3.07, "HSE06, relaxed": 2.16}, "calculated_static_permittivity_in_the_correction": 14.3, "charges": [{"charge": "+1", "starting_structures": "33, of which 1 shared their charge with a band, or had no bond to hold it", "it_is": "N bonded to an O", "bonds": ["O–N at 1.515 Å"], "its_anions": [{"atom": "O", "its_metals_(and_how_many_O_each_has)": "Zn at 2.04 Å (4 O), In at 2.09 Å (6 O), Zn at 2.42 Å (4 O)", "Bader_charge_e": -0.88}, {"atom": "N", "its_metals_(and_how_many_O_each_has)": "Zn at 1.90 Å (4 O), In at 2.09 Å (4 O), In at 2.21 Å (5 O)", "Bader_charge_e": -0.88}], "from_the_chosen_site_Å": 1.38, "film's_change": {"furthest_move": "Zn by 1.19 Å", "move_over_0.5_Å": "3 Zn and 2 O", "bonds_broken": "1 In–O and 2 Zn–O", "bonds_made": "3 Zn–O"}, "atoms_within_3.5_Å_xyz": "O 0.70 -0.26 0.12; N -0.70 0.26 -0.12; Zn -0.96 0.35 1.77; Zn 1.56 1.41 0.90; In -0.46 1.64 -1.67; In 1.30 -1.63 -1.34; In -2.38 -0.96 -0.88; O 1.20 2.59 -0.68; O 1.26 0.45 -2.62; O -0.79 -2.25 -1.74; O 0.42 1.51 2.51; O -0.27 -1.27 2.78; O -2.24 -2.34 0.76; O 1.17 -3.16 0.31", "its_own_atoms'_wavenumbers_cm⁻¹": [800, 675, 554, 476, 295, 283], "highest_filled_Kohn–Sham_level,_where_it's_over_the_valence_edge_and_lies_at_the_defect,_from_the_conduction_edge_eV": {"r²SCAN": -0.77, "HSE06": -1.7, "DD-PBE0": -2.44, "HISS": -2.58, "HSE06, relaxed": -1.69}, "formation_energy_eV": {"r²SCAN": 5.22, "HSE06": 5.26, "DD-PBE0": 5.6, "HISS": 5.89, "HSE06, relaxed": 5.28}, "of_which_the_images'_correction_in_r²SCAN_eV": 0.08, "to_add_for_a_free_energy_eV": {"against": "1 bar of N₂ and 0.2 bar of O₂"}}, {"charge": "0", "starting_structures": "8, of which 1 shared their charge with a band, or had no bond to hold it", "its_anions": [{"atom": "N", "its_metals_(and_how_many_O_each_has)": "Zn at 1.87 Å (3 O), In at 2.07 Å (4 O), In at 2.10 Å (5 O)", "Bader_charge_e": -1.11, "spin": 0.77}], "atoms_with_at_least_0.1_of_the_hole's_spin": [{"atom": "N", "its_metals_(and_how_many_O_each_has)": "Zn at 1.87 Å (3 O), In at 2.07 Å (4 O), In at 2.10 Å (5 O)", "Bader_charge_e": -1.11, "spin": 0.77, "is_the_defect's_own_atom": true}], "from_the_chosen_site_Å": 0.36, "film's_change": {"furthest_move": "Zn by 0.72 Å", "move_over_0.5_Å": "2 Zn and 1 O", "bonds_broken": "1 Zn–O", "bonds_made": "2 Zn–O"}, "atoms_within_3.5_Å_xyz": "N 0.00 0.00 0.00; Zn 1.10 -0.38 1.46; In 0.62 1.31 -1.47; In -1.54 -1.25 -0.71; O -1.24 2.47 -0.78; O 0.29 -2.40 -1.55; O 2.83 -0.51 0.41; O -1.14 -2.62 0.93; O -1.84 0.25 -2.37; O -3.07 0.13 0.29; Zn -2.32 1.27 1.77; O 1.58 1.18 2.59; In 2.43 -1.83 -1.18; O 2.25 2.36 -0.55; O 2.30 0.17 -2.44; Zn 2.95 1.44 1.10; O 1.01 -1.62 2.90", "formation_energy_eV": {"r²SCAN": 4.69, "HSE06": 4.74, "DD-PBE0": 4.74, "HISS": 4.82}}, {"charge": "−1", "starting_structures": "25", "it_is": "a nitride ion", "its_anions": [{"atom": "N", "its_metals_(and_how_many_O_each_has)": "Zn at 1.87 Å (3 O), Zn at 1.95 Å (3 O), In at 2.07 Å (4 O), In at 2.11 Å (5 O)", "Bader_charge_e": -1.51}], "from_the_chosen_site_Å": 0.02, "film's_change": {"furthest_move": "Zn by 0.61 Å", "move_over_0.5_Å": "1 Zn", "bonds_broken": "1 Zn–O", "bonds_made": "1 Zn–O"}, "atoms_within_3.5_Å_xyz": "N 0.00 0.00 0.00; Zn 1.30 -0.65 1.18; Zn -1.31 0.89 1.15; In 0.70 1.12 -1.60; In -1.26 -1.40 -0.94; O -1.19 2.35 -1.03; O -2.90 -0.11 0.01; O -0.95 -2.81 0.70; O -1.62 0.10 -2.59; O 3.00 -0.73 0.15; O 1.78 0.97 2.36; O 0.48 -2.59 -1.79; O 2.39 2.17 -0.76; O -1.66 -0.13 2.88; Zn 3.11 1.22 0.86; O 1.21 -1.82 2.68", "its_own_atoms'_wavenumbers_cm⁻¹": [693, 601, 517], "highest_filled_Kohn–Sham_level,_where_it's_over_the_valence_edge_and_lies_at_the_defect,_from_the_conduction_edge_eV": {"r²SCAN": -0.63, "HSE06": -1.51, "DD-PBE0": -2.24, "HISS": -2.29, "HSE06, relaxed": -1.58}, "formation_energy_eV": {"r²SCAN": 4.3, "HSE06": 4.09, "DD-PBE0": 3.78, "HISS": 3.88, "HSE06, relaxed": 4.04}, "of_which_the_images'_correction_in_r²SCAN_eV": 0.1, "to_add_for_a_free_energy_eV": {"against": "1 bar of N₂ and 0.2 bar of O₂", "100 °C": -0.04}}], "between_the_charges'_forms_in_r²SCAN_Å": {"+1 and 0": 1.2, "+1 and −1": 1.4, "0 and −1": 0.3}, "levels_from_the_conduction_edge_eV": {"(+1/−1)": {"r²SCAN": -0.46, "HSE06": -0.58, "DD-PBE0": -0.91, "HISS": -1.01, "HSE06, relaxed": -0.62}, "(+1/0)": {"r²SCAN": -0.53, "HSE06": -0.52, "DD-PBE0": -0.85, "HISS": -1.07}, "(0/−1)": {"r²SCAN": -0.39, "HSE06": -0.65, "DD-PBE0": -0.96, "HISS": -0.94}}, "those_levels_over_the_valence_edge_eV": {"(+1/−1)": {"r²SCAN": 0.61, "HSE06": 1.56, "DD-PBE0": 1.97, "HISS": 2.07, "HSE06, relaxed": 1.54}, "(+1/0)": {"r²SCAN": 0.54, "HSE06": 1.62, "DD-PBE0": 2.03, "HISS": 2.0}, "(0/−1)": {"r²SCAN": 0.68, "HSE06": 1.49, "DD-PBE0": 1.92, "HISS": 2.13}}, "correlation_energy_U,_the_second_electron's_level_less_the_first's_eV": {"r²SCAN": 0.14, "HSE06": -0.13, "DD-PBE0": -0.11, "HISS": 0.13}, "stablest_of_these_charges_at_the_conduction_edge,_before_any_hop": {"r²SCAN": "−1", "HSE06": "−1", "DD-PBE0": "−1", "HISS": "−1", "HSE06, relaxed": "−1"}, "those_methods_agree_on_it": true, "formation_energy_of_this_site's_bare_vacancy,_before_any_settling_elsewhere,_by_charge_eV": {"+2": {"r²SCAN": 3.16, "HSE06": 3.22, "DD-PBE0": 3.88, "HISS": 4.25, "HSE06, relaxed": 3.28}, "0": {"r²SCAN": 3.38, "HSE06": 3.13, "DD-PBE0": 3.16, "HISS": 3.59}}, "energy_of_filling_it_from_½N₂,_with_electrons_at_the_conduction_edge_eV": {"from charge 0 to −1": {"r²SCAN": 0.92, "HSE06": 0.96, "DD-PBE0": 0.63, "HISS": 0.29}, "from charge +2 to −1": {"r²SCAN": 1.14, "HSE06": 0.87, "DD-PBE0": -0.09, "HISS": -0.37, "HSE06, relaxed": 0.76}}, "notes": ["At charge 0, relaxing in HSE06 led to another structure, with a move of 0.6 Å, so that has no value."], "note_on_the_runs": "A run of rough relaxations has up to four, with the time of all and the steps of the longest.", "run_times": ["rough r²SCAN relaxations of a search, in our DFT code, 39 runs (168 atoms): 99 to 3,239 s each on 4 vCPUs (AMD EPYC, Intel Xeon).", "relaxations with a learned potential, and not DFT, 2 runs (168 atoms): 7 s each on one shared H100.", "r²SCAN relaxation and single point, in our DFT code, 5 runs (168 atoms): 259 to 447 s each on 8 vCPUs (AMD EPYC, AMD EPYC 9755).", "single points in HSE06, DD-PBE0, HISS, with the search for lower states, in our DFT code, 3 runs (168 atoms): 46 to 103 s each on one H100.", "HSE06 relaxation and single point, in our DFT code, 3 runs (168 atoms): 27 to 50 s each on one H100.", "r²SCAN force constants by finite differences, in our DFT code, 3 runs (168 atoms): 279 to 821 s each on 8 vCPUs (AMD EPYC, AMD EPYC 9755).", "the molecule N₂ in each method, with its modes, in our DFT code (2 atoms): 208 s on 8 vCPUs (AMD EPYC 9755).", "the molecule O₂ in each method, in our DFT code (2 atoms): 43 s on one H200.", "rough r²SCAN relaxations of a search, in our DFT code (168 atoms): 57 s on 8 vCPUs (AMD EPYC).", "single points in HSE06, DD-PBE0, HISS, with the search for lower states, in our DFT code (168 atoms): 61 s on one H200.", "HSE06 relaxation and single point, in our DFT code (168 atoms): 23 s on one H200.", "single points in r²SCAN, HSE06, DD-PBE0, HISS, with the search for lower states, in our DFT code (168 atoms): 125 s on one H200.", "single points in HSE06, with the search for lower states, in our DFT code (168 atoms): 42 s on one H200."]}